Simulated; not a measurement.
{"material": "amorphous Hf₆₁Al₂₂Si₁₇ oxynitride with 38% N", "family": "amorphous high-κ oxides", "design": {"base": "Hf", "second": "Al", "second_percent": 22, "third": "Si", "third_percent": 17, "fourth": null, "fourth_percent": 0, "nitrogen": 38}, "nominal_atomic_percent": {"Al": 8.5, "Hf": 23.57, "N": 23.32, "O": 38.05, "Si": 6.57}, "method": "One cell of this glass, which learned potentials quenched from the melt and DFT then relaxed. One cell's values scatter about the glass's. Springs kept the hot anions from pairing. So fast a quench leaves more disorder than a real glass has, and the composition may really crystallise or unmix. VASP then calculated the cells in r²SCAN+rVV10 at one k-point, without spin. A cell counts as relaxed if no force is over 0.15 eV/Å. A learned potential proposes how the ions follow a strain or a field, and directions in which it slides are pinned. That can leave one cell's modulus a fifth too high. The moduli are Voigt's averages, an upper bound. Neighbours are counted within 1.32 times the cation's usual distance to its three nearest anions, and their means are over the cations. The mean bond length averages each kind of bond's median. The formation energy is from the elements' crystals and molecules, whose runs had their own cutoff and k-meshes, with no correction. The electrons' responses are plain r²SCAN's. The spectrum is of independent electrons on a finer mesh, with the empty bands raised by HSE06's shift. Tauc's line is fitted where α is 30,000 to 200,000 per cm, and no gap is given where it ends well below the cells' lowest transitions. The index is at 633 nm, from ε∞ in a finite field, with that spectrum's dispersion.", "check_against_measurements": {"summary": "Against measurements on dense films and bulk glasses of oxides and oxynitrides, this method's mean error, and its root-mean-square error in a change, were: density 1% low and 5% (45 cases); Young's modulus 18% low and 21% (29 cases); index 1% high and 3% (34 cases); dielectric constant κ 3% low and 37% (76 cases); Tauc gap 13% low and 23% (31 cases, and 1 with no value). Over amorphous materials of all sorts, they were 1% high and 2% for 50 bond lengths, and 1% high and 13% for 53 coordination numbers. No formation energy or thermal conductivity was compared.", "properties": {"density": {"bar": "met", "least_change_taken_as_resolved": "12%"}, "Young's modulus": {"bar": "missed, with an error in a change of 21% (23% among films), against a bar of 11% and 64% for predicting no change", "least_change_taken_as_resolved": "26%"}, "refractive index": {"bar": "missed, with an error in a change of 4.1% among films, against a bar of 3.5% and 19% for predicting no change", "least_change_taken_as_resolved": "7%"}, "dielectric constant κ": {"bar": "missed, with an error in a change of 37% (45% among films), against a bar of 15% and 90% for predicting no change", "least_change_taken_as_resolved": "57%"}, "Tauc gap": {"bar": "missed, with an error in a change of 23%, against a bar of 9% and 39% for predicting no change", "least_change_taken_as_resolved": "26%"}, "mean bond length": {"bar": "missed, with an error in a change of 2.7% among films, against a bar of 2% and 22% for predicting no change", "least_change_taken_as_resolved": "4%"}, "mean coordination number": {"bar": "missed, with an error in a change of 13% (15% among films), against a bar of 10% and 69% for predicting no change", "least_change_taken_as_resolved": "17%"}}}, "atoms_in_the_cell": {"Al": 8, "Hf": 24, "N": 24, "O": 38, "Si": 7}, "density_g_per_cm3": 7.548, "youngs_modulus_gpa": 156.344, "mean_coordination": 5.256, "mean_bond_length_angstrom": 2.021, "formation_energy_ev_per_atom": -2.677, "static_dielectric_constant": 16.181, "refractive_index": 2.165, "tauc_gap_ev": 3.815, "bulk_modulus_gpa": 114.38, "shear_modulus_gpa": 61.447, "electronic_dielectric_constant": 4.496, "hse06_gap_between_levels_at_gamma_ev": 4.076, "failures": [], "structure_from_the_learned_potential": {"cubic_cell_side_angstrom": 10.744, "positions_angstrom": {"Al": [[3.54, 7.535, 2.166], [9.207, 7.503, 4.813], [7.554, 10.027, 5.341], [10.484, 1.526, 9.475], [8.887, 5.949, 1.434], [10.039, 2.419, 4.89], [10.55, 9.84, 4.074], [6.244, 7.519, 5.513]], "Hf": [[10.047, 8.595, 0.585], [2.658, 4.175, 8.524], [7.725, 3.526, 10.472], [9.808, 0.82, 1.936], [10.56, 9.166, 7.79], [2.456, 9.748, 6.209], [3.965, 2.04, 0.729], [0.87, 6.657, 6.258], [0.69, 5.301, 3.215], [7.184, 8.306, 2.97], [4.688, 0.306, 8.712], [5.38, 5.64, 7.607], [8.262, 1.32, 7.534], [2.569, 7.851, 9.008], [7.18, 8.829, 8.835], [1.933, 10.368, 0.983], [5.605, 5.864, 0.369], [8.607, 5.983, 7.439], [4.791, 2.204, 5.931], [4.846, 9.083, 0.202], [6.962, 0.676, 0.948], [4.666, 10.269, 3.376], [7.935, 4.714, 4.65], [1.889, 1.682, 3.77]], "N": [[4.483, 3.859, 7.275], [1.285, 4.486, 6.96], [2.425, 1.518, 1.882], [9.678, 2.657, 6.685], [0.683, 3.551, 4.354], [3.619, 0.235, 10.431], [6.365, 10.351, 9.883], [7.366, 5.092, 0.965], [6.156, 1.839, 7.851], [0.485, 9.529, 5.821], [6.19, 4.57, 9.25], [10.654, 0.974, 3.927], [10.199, 6.481, 0.278], [7.494, 6.737, 4.402], [1.714, 5.264, 10.013], [2.675, 7.706, 6.437], [9.818, 4.855, 8.695], [3.065, 2.8, 5.125], [8.766, 9.191, 4.212], [3.501, 9.338, 1.835], [0.636, 7.131, 8.353], [2.293, 5.602, 4.812], [0.242, 9.688, 2.196], [6.009, 9.139, 4.697]], "O": [[9.423, 5.245, 2.974], [7.666, 0.835, 2.942], [5.176, 1.103, 1.986], [0.845, 2.73, 8.745], [0.119, 7.09, 4.338], [9.956, 0.273, 8.341], [2.263, 6.315, 1.957], [0.26, 0.956, 0.264], [8.866, 2.305, 9.238], [6.285, 7.497, 10.112], [8.596, 7.665, 1.783], [8.509, 2.186, 1.025], [5.334, 7.071, 1.997], [1.267, 4.12, 1.675], [6.383, 3.27, 4.677], [3.619, 6.068, 8.416], [5.643, 1.051, 4.47], [7.179, 4.9, 6.601], [6.759, 7.346, 7.297], [3.847, 0.56, 6.869], [3.864, 4.46, 0.743], [3.582, 7.844, 3.919], [4.403, 9.007, 8.693], [8.603, 2.895, 3.943], [9.07, 8.576, 9.313], [2.934, 10.723, 4.397], [1.794, 9.646, 8.128], [3.933, 2.658, 9.361], [6.151, 9.591, 1.794], [9.539, 5.35, 5.8], [7.694, 9.976, 7.151], [4.895, 6.382, 5.658], [7.89, 1.04, 5.472], [9.468, 7.662, 6.618], [1.199, 8.832, 10.473], [8.69, 10.239, 0.866], [3.692, 7.382, 0.005], [6.114, 2.346, 10.695]], "Si": [[1.96, 4.024, 5.392], [2.298, 5.055, 0.855], [10.629, 3.637, 7.683], [7.197, 1.856, 4.163], [0.172, 5.95, 9.6], [5.402, 3.149, 8.625], [3.394, 6.849, 5.15]]}}, "structure_relaxed_by_dft": {"cubic_cell_side_angstrom": 10.746, "positions_angstrom": {"Al": [[3.545, 7.525, 2.151], [9.209, 7.504, 4.796], [7.56, 10.033, 5.34], [10.48, 1.532, 9.496], [8.896, 5.949, 1.444], [10.045, 2.428, 4.889], [10.569, 9.828, 4.093], [6.248, 7.518, 5.496]], "Hf": [[10.044, 8.595, 0.587], [2.663, 4.165, 8.528], [7.722, 3.533, 10.467], [9.787, 0.814, 1.966], [10.557, 9.173, 7.794], [2.481, 9.738, 6.226], [3.98, 2.065, 0.744], [0.865, 6.673, 6.261], [0.688, 5.297, 3.211], [7.193, 8.326, 2.954], [4.682, 0.347, 8.738], [5.366, 5.67, 7.61], [8.281, 1.311, 7.537], [2.574, 7.852, 9.017], [7.183, 8.837, 8.828], [1.926, 10.376, 0.998], [5.597, 5.872, 0.353], [8.597, 5.989, 7.424], [4.807, 2.193, 5.937], [4.836, 9.1, 0.197], [6.965, 0.684, 0.932], [4.655, 10.284, 3.357], [7.934, 4.725, 4.644], [1.891, 1.666, 3.8]], "N": [[4.476, 3.881, 7.276], [1.279, 4.491, 6.97], [2.449, 1.506, 1.918], [9.686, 2.648, 6.683], [0.689, 3.553, 4.362], [3.626, 0.244, 10.467], [6.371, 10.369, 9.866], [7.366, 5.106, 0.962], [6.166, 1.855, 7.839], [0.511, 9.509, 5.835], [6.175, 4.578, 9.263], [10.661, 0.966, 3.947], [10.202, 6.479, 0.281], [7.504, 6.743, 4.389], [1.708, 5.265, 10.004], [2.698, 7.697, 6.452], [9.811, 4.864, 8.687], [3.052, 2.779, 5.177], [8.78, 9.202, 4.222], [3.5, 9.335, 1.829], [0.639, 7.137, 8.354], [2.299, 5.598, 4.818], [0.241, 9.698, 2.206], [6.016, 9.15, 4.681]], "O": [[9.423, 5.24, 2.988], [7.676, 0.829, 2.939], [5.197, 1.11, 1.979], [0.844, 2.729, 8.754], [0.119, 7.082, 4.333], [9.964, 0.275, 8.366], [2.276, 6.29, 1.963], [0.245, 0.966, 0.289], [8.867, 2.315, 9.235], [6.27, 7.497, 10.082], [8.63, 7.665, 1.814], [8.502, 2.176, 1.007], [5.347, 7.081, 1.995], [1.234, 4.114, 1.659], [6.378, 3.272, 4.662], [3.61, 6.064, 8.441], [5.636, 1.055, 4.45], [7.163, 4.915, 6.587], [6.762, 7.36, 7.282], [3.881, 0.536, 6.867], [3.844, 4.441, 0.714], [3.576, 7.842, 3.908], [4.377, 9.03, 8.716], [8.61, 2.892, 3.942], [9.071, 8.555, 9.317], [2.935, 10.709, 4.409], [1.785, 9.652, 8.124], [3.947, 2.625, 9.349], [6.148, 9.602, 1.782], [9.54, 5.341, 5.803], [7.753, 9.971, 7.149], [4.902, 6.378, 5.647], [7.867, 1.048, 5.483], [9.488, 7.653, 6.6], [1.193, 8.851, 10.468], [8.686, 10.221, 0.876], [3.684, 7.387, 0.024], [6.105, 2.345, 10.693]], "Si": [[1.961, 4.027, 5.405], [2.276, 5.045, 0.843], [10.624, 3.64, 7.688], [7.2, 1.857, 4.159], [0.164, 5.952, 9.595], [5.406, 3.165, 8.608], [3.397, 6.849, 5.148]]}}, "run_times": ["melt and quench on the learned potential PET-MAD-S 1.6 (with VASP's single points, to correct its pressure), 6 runs (96 to 101 atoms): 3,044 to 4,038 s each on 4 vCPUs (Intel Xeon).", "r²SCAN+rVV10 relaxation in VASP, 6 runs (96 to 101 atoms): 240 to 3,306 s each on 16 vCPUs (AMD EPYC, Intel Xeon).", "r²SCAN response to a field in VASP, 4 runs (96 to 101 atoms): 897 to 4,258 s each on 16 vCPUs (AMD EPYC, Intel Xeon).", "r²SCAN+rVV10 force constants in VASP, 4 runs (96 to 101 atoms): 452 to 1,312 s each on 16 vCPUs (AMD EPYC, Intel Xeon).", "r²SCAN+rVV10 elastic constants in VASP, 6 runs (96 to 101 atoms): 728 to 1,534 s each on 16 vCPUs (AMD EPYC, Intel Xeon).", "HSE06 levels in VASP, 4 runs (96 to 101 atoms): 210 to 350 s each on 16 vCPUs (AMD EPYC).", "r²SCAN optical spectrum in VASP, 4 runs (96 to 101 atoms): 488 to 1,264 s each on 16 vCPUs (AMD EPYC, Intel Xeon)."]}